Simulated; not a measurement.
{"formula": "Sr3Mn2VO9", "space_group": "P2/c", "property": "Bader charges", "method": {"name": "r²SCAN+U (U = 1.7 eV on Mn and 1 eV on V), with Bader's analysis of the density", "program": "our DFT code", "known_error": "In our tests on over 100 crystals, our DFT code's and VASP's mean charges of an element differed by 0.01 e in the median, and by about 0.3 e at most, in perchlorates, where our DFT code's match a calculation with all the electrons."}, "notes": ["Sites are numbered by element in the order of the structure's list, and are given only where an element's atoms differ by 0.05 e or more.", "A Bader charge is not an oxidation state: in a salt it's usually smaller, and in an alloy it also counts how the atoms share the space.", "Our own script averages the atoms' charges, and gives any maximum of the density on a bond between two like atoms of a non-metal or metalloid to those atoms.", "The remaining notes are on the crystal's structure and ground state.", "In our tests on oxides, the gap in r²SCAN with a U missed measured ones by 0.5 eV on average, and was about as often too wide as too narrow.", "r²SCAN+U can choose the wrong magnetic order, or give one to a crystal that really has none."], "structure": {"cell": {"a": 6.665, "b": 5.476, "c": 9.388, "beta": 90.66}, "sites": [["Sr", "2e", 0, 0.2453, 0.25], ["Sr", "4g", 0.3286, 0.2424, 0.5837], ["Mn", "4g", 0.1628, 0.2493, 0.9175], ["V", "2f", 0.5, 0.2589, 0.25], ["O", "2a", 0, 0, 0], ["O", "2c", 0, 0.5, 0], ["O", "2e", 0, 0.7367, 0.25], ["O", "4g", 0.3348, 0.0161, 0.8321], ["O", "4g", 0.3363, 0.2444, 0.087], ["O", "4g", 0.3413, 0.4741, 0.3326]], "relaxed_in": "r²SCAN+U (U = 1.7 eV on Mn and 1 eV on V)", "starting_structure": "a calculated one from the Alexandria database"}, "values": {"mean_charges_e": {"Sr": 1.63, "Mn": 1.93, "V": 2.36, "O": -1.23}, "charges_of_unlike_sites_e": {"O1": -1.22, "O2": -1.27, "O3": -1.26, "O4": -1.27, "O5": -1.23, "O6": -1.18}, "mean_basin_volumes_Å3": {"Sr": 15.0, "Mn": 6.9, "V": 6.2, "O": 11.8}}, "ground_state": {"method": "r²SCAN+U", "program": "our DFT code", "energy_above_hull_meV_per_atom": 48, "magnetic_order": "antiferromagnetic"}, "notes_on_the_results": {"notes": ["The remaining notes are on the crystal's structure and ground state.", "The crystal's relaxation began in space group P-3m1 with 15 atoms in the primitive cell, and didn't keep that symmetry.", "Against the structure on which the magnetic orders were first compared, the lowest one's relaxation shifts atoms by up to 0.12 Å."]}, "run_times": {"this_property": ["Our DFT code, r²SCAN+U single point with Bader charges (60 atoms, 72 k-points, spin-polarised): 2.5 min on 16 vCPUs (AMD EPYC)."]}}